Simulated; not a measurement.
{"conductor": "RuSi (CsCl type)", "space_group": "Pm-3m (221)", "shape": "a free-standing (110) film", "atoms_in_the_bare_cut's_repeat": "Ru11Si11", "nominal_thickness_nm_at_r²SCAN's_lattice": 2.27, "series": ["The (110) films of RuSi (CsCl type)"], "about": "The ballistic conductance counts the channels that are open along the current, with the atoms at rest. It's the most that this perfect periodic structure could pass, with ideal contacts, and isn't a resistivity: a real line conducts far less once it's longer than a mean free path, and roughness can scatter its surface's states most.", "method": "Plane-wave PAW DFT in VASP, in r²SCAN, PBEsol, RPBE and PBEsol+SOC, at 450 eV, with the datasets Si and Ru_pv, about 15 Å of vacuum and no dipole correction. The structure is r²SCAN's, and in PBEsol and RPBE it's scaled evenly to that method's own bulk volume, without being relaxed again. PBEsol+SOC adds spin–orbit coupling to PBEsol's converged potential, without further self-consistency. The self-consistent run, which gives the work function, has a Gaussian smearing of 0.06 eV, and k-points that span 60 Å or more. In its fixed potential we took the bands and their slopes at 473 k-points in r²SCAN, on a mesh that is 2 times as fine near the Fermi level. Our own script then continued each level linearly across its cell of that mesh, found the chemical potential at 300 K, and averaged the number of open channels over the electrons' energies. The bulk's values are calculated likewise, along the same direction. The nominal thickness is that of a layer that holds the conductor's atoms at the bulk's mean volume for an atom. The excess energy is at 0 K, over as much of the bulk crystal as its atoms make. 1 fΩ m² is 10⁻¹⁵ Ω m², and one quantum is 77.5 µS.", "structure_found_by": "It's a flat cut through the crystal. It keeps r²SCAN's bulk lattice along its plane, in the shortest repeat. PBEsol relaxed all its atoms, both as cut and from a shaken start with no symmetry. The shaken one ended no lower, to within 7 meV, so r²SCAN then relaxed the other. Longer repeats and other packings weren't searched, so it needn't be the lowest form, and a real film might reconstruct or break up. r²SCAN's relaxation has 0.1 eV of smearing, and k-points that span 40 Å or more. With those it also tried a start with parallel moments and one with mixed signs. No moment of 0.1 μB stayed that lowers the cell by 3 meV, so the final runs start with no spin.", "tests": "Our sums gave free electrons' exact conductance within 1% in one, two and three dimensions, but they can miscount at a node or a small gap, usually upwards, unless the mesh there is very fine. Several metals' bulk conductances are within about 1% of those that a second code, our DFT code, gave by another method, and CoSi's and CuAl2's within 3%. A finer mesh moved most tested bulks' by at most about 1%. In seven films, of Cu, Ru, Mo, NiAl, MoP, CoSi and NbAs, a cutoff of 600 eV, 5 Å more vacuum, denser k-points or a finer mesh for the bands moved r²SCAN's conductance by at most 1.1%, its excess energy by 0.4% and its work function by 0.03 eV (0.7%). ", "lab_check": "The conductance hasn't been checked against measurements. The work functions missed our check, on 24 clean faces of ten elements, in films of 1.5 nm or more, against Derry, Kern and Worth's recommended values (as arXiv:1902.07811 quotes them). On average r²SCAN's were 0.28 eV (5.9%) off, PBEsol's 0.20 eV (4.2%) and RPBE's 0.41 eV (8.7%), mostly too low, where our mark was 5%. Their changes between faces were 38 to 43% off, against a mark of 35%, though about 89% had the right sign.", "results": {"r²SCAN": {"ballistic_conductance_along": {"[001]": {"in_quanta_of_2e2_over_h_per_nm_of_width": 17.8, "per_area_of_the_cross_section_per_fOhm_m2": 0.609, "the_bulk's_per_fOhm_m2": 0.433, "over_the_bulk's": 1.41, "quanta_with_the_chemical_potential_shifted_by_eV": {"-0.2": 18.1, "-0.1": 18.1, "+0.1": 17.2, "+0.2": 16.4}, "conductivity_over_the_bulk's_if_all_states_had_one_lifetime": 1.09}, "[1-10]": {"in_quanta_of_2e2_over_h_per_nm_of_width": 12.9, "per_area_of_the_cross_section_per_fOhm_m2": 0.442, "the_bulk's_per_fOhm_m2": 0.431, "over_the_bulk's": 1.03, "quanta_with_the_chemical_potential_shifted_by_eV": {"-0.2": 14.1, "-0.1": 13.7, "+0.1": 12.2, "+0.2": 11.4}, "conductivity_over_the_bulk's_if_all_states_had_one_lifetime": 0.799}}, "density_of_states_at_the_chemical_potential_per_eV_and_atom_of_the_conductor": 0.203, "the_bulk's_density_of_states": 0.118, "work_function_eV": 4.98, "excess_energy_eV_per_atom": 0.113, "excess_energy_per_nominal_surface_J_m2": 1.66}, "PBEsol": {"lengths_scaled_by": 0.9982, "ballistic_conductance_along": {"[001]": {"in_quanta_of_2e2_over_h_per_nm_of_width": 18.4, "per_area_of_the_cross_section_per_fOhm_m2": 0.631, "the_bulk's_per_fOhm_m2": 0.455, "over_the_bulk's": 1.39, "quanta_with_the_chemical_potential_shifted_by_eV": {"-0.2": 18.6, "-0.1": 18.6, "+0.1": 17.9, "+0.2": 17.1}, "conductivity_over_the_bulk's_if_all_states_had_one_lifetime": 1.08}, "[1-10]": {"in_quanta_of_2e2_over_h_per_nm_of_width": 13.3, "per_area_of_the_cross_section_per_fOhm_m2": 0.454, "the_bulk's_per_fOhm_m2": 0.451, "over_the_bulk's": 1.01, "quanta_with_the_chemical_potential_shifted_by_eV": {"-0.2": 14.2, "-0.1": 13.8, "+0.1": 12.4, "+0.2": 11.7}, "conductivity_over_the_bulk's_if_all_states_had_one_lifetime": 0.788}}, "density_of_states_at_the_chemical_potential_per_eV_and_atom_of_the_conductor": 0.216, "the_bulk's_density_of_states": 0.129, "work_function_eV": 5.03, "excess_energy_eV_per_atom": 0.129, "excess_energy_per_nominal_surface_J_m2": 1.89}, "RPBE": {"lengths_scaled_by": 1.011, "ballistic_conductance_along": {"[001]": {"in_quanta_of_2e2_over_h_per_nm_of_width": 18.3, "per_area_of_the_cross_section_per_fOhm_m2": 0.617, "the_bulk's_per_fOhm_m2": 0.444, "over_the_bulk's": 1.39, "quanta_with_the_chemical_potential_shifted_by_eV": {"-0.2": 18.4, "-0.1": 19.0, "+0.1": 17.4, "+0.2": 16.2}, "conductivity_over_the_bulk's_if_all_states_had_one_lifetime": 1.08}, "[1-10]": {"in_quanta_of_2e2_over_h_per_nm_of_width": 13.4, "per_area_of_the_cross_section_per_fOhm_m2": 0.453, "the_bulk's_per_fOhm_m2": 0.441, "over_the_bulk's": 1.03, "quanta_with_the_chemical_potential_shifted_by_eV": {"-0.2": 14.6, "-0.1": 14.1, "+0.1": 12.6, "+0.2": 11.2}, "conductivity_over_the_bulk's_if_all_states_had_one_lifetime": 0.803}}, "density_of_states_at_the_chemical_potential_per_eV_and_atom_of_the_conductor": 0.231, "the_bulk's_density_of_states": 0.135, "work_function_eV": 4.8, "excess_energy_eV_per_atom": 0.099, "excess_energy_per_nominal_surface_J_m2": 1.42}, "PBEsol+SOC": {"lengths_scaled_by": 0.9982, "ballistic_conductance_along": {"[001]": {"in_quanta_of_2e2_over_h_per_nm_of_width": 17.3, "per_area_of_the_cross_section_per_fOhm_m2": 0.592, "the_bulk's_per_fOhm_m2": 0.439, "over_the_bulk's": 1.35, "quanta_with_the_chemical_potential_shifted_by_eV": {"-0.2": 17.2, "-0.1": 17.3, "+0.1": 17.3, "+0.2": 16.4}, "conductivity_over_the_bulk's_if_all_states_had_one_lifetime": 1.02}, "[1-10]": {"in_quanta_of_2e2_over_h_per_nm_of_width": 11.9, "per_area_of_the_cross_section_per_fOhm_m2": 0.406, "the_bulk's_per_fOhm_m2": 0.431, "over_the_bulk's": 0.943, "quanta_with_the_chemical_potential_shifted_by_eV": {"-0.2": 13.1, "-0.1": 11.9, "+0.1": 11.2, "+0.2": 10.8}, "conductivity_over_the_bulk's_if_all_states_had_one_lifetime": 0.692}}, "density_of_states_at_the_chemical_potential_per_eV_and_atom_of_the_conductor": 0.22, "the_bulk's_density_of_states": 0.129}}, "agreement_on_the_conductance_per_area": {"[001]": {"range_across_methods_as_percent_of_their_mean": 6, "it_is": "above the bulk's in every method"}, "[1-10]": {"range_across_methods_as_percent_of_their_mean": 11, "it_is": "within 3% of the bulk's in at least one method"}}, "inside_the_film": {"about": "In r²SCAN. The shares of the conductance along [001] weigh each state by its projections on the atoms' spheres, which favour d orbitals.", "layers": 11, "spacings_of_the_top_layers_in_the_bulk_and_here_A": [[2.062, 2.05], [2.062, 2.065], [2.062, 2.058]], "percent_of_the_conductance_by_layer_from_the_top": [["RuSi", 17.7], ["RuSi", 8.4], ["RuSi", 8.0], ["RuSi", 6.6], ["RuSi", 6.2], ["RuSi", 6.2], ["RuSi", 6.2], ["RuSi", 6.6], ["RuSi", 8.0], ["RuSi", 8.4], ["RuSi", 17.7]]}, "structure_in_r²SCAN": {"repeat_A": [[2.9158, 0.0, 0.0], [0.0, 4.1235, 0.0]], "currents'_directions": {"[001]": [1.0, 0.0, 0.0], "[1-10]": [0.0, 1.0, 0.0]}, "atoms_A": [["Ru", 2.916, 2.062, 7.577], ["Si", 1.458, 0.0, 7.432], ["Ru", 2.916, 0.0, 9.609], ["Si", 1.458, 2.062, 9.5], ["Ru", 2.916, 2.062, 11.638], ["Si", 1.458, 0.0, 11.602], ["Ru", 2.916, 0.0, 13.694], ["Si", 1.458, 2.062, 13.662], ["Ru", 2.916, 2.062, 15.745], ["Si", 1.458, 0.0, 15.734], ["Ru", 2.916, 0.0, 17.8], ["Si", 1.458, 2.062, 17.8], ["Ru", 2.916, 2.062, 19.855], ["Si", 1.458, 0.0, 19.866], ["Ru", 2.916, 0.0, 21.906], ["Si", 1.458, 2.062, 21.938], ["Ru", 2.916, 2.062, 23.962], ["Si", 1.458, 0.0, 23.998], ["Ru", 2.916, 0.0, 25.991], ["Si", 1.458, 2.062, 26.1], ["Ru", 2.916, 2.062, 28.023], ["Si", 1.458, 0.0, 28.168]]}, "run_times": ["r²SCAN relaxation of a bulk crystal, in VASP, 2 runs (2 atoms): 12 to 34 s each on 16 vCPUs (AMD EPYC).", "r²SCAN bands of a bulk crystal, in VASP (2 atoms): 191 s on 16 vCPUs (AMD EPYC).", "PBEsol relaxation of a bulk crystal, in VASP, 2 runs (2 atoms): 7 to 14 s each on 16 vCPUs (Intel Xeon).", "PBEsol bands of a bulk crystal, in VASP (2 atoms): 105 s on 16 vCPUs (Intel Xeon).", "RPBE relaxation of a bulk crystal, in VASP, 2 runs (2 atoms): 9 to 11 s each on 16 vCPUs (AMD EPYC).", "RPBE bands of a bulk crystal, in VASP (2 atoms): 84 s on 16 vCPUs (Intel Xeon).", "PBEsol bands with spin–orbit coupling of a bulk crystal, in VASP (2 atoms): 659 s on 16 vCPUs (AMD EPYC).", "PBEsol relaxation of a film, in VASP, 2 runs (22 atoms): 806 to 1,556 s each on 16 vCPUs (AMD EPYC, Intel Xeon).", "r²SCAN relaxation of a film, in VASP (22 atoms): 2,247 s on 16 vCPUs (AMD EPYC).", "r²SCAN single point of a film, in VASP, 2 runs (22 atoms): 1,549 to 1,866 s each on 16 vCPUs (AMD EPYC, Intel Xeon).", "r²SCAN bands of a film, in VASP (22 atoms): 8,464 s on 16 vCPUs (AMD EPYC).", "r²SCAN single point of a bulk crystal, in VASP (2 atoms): 185 s on 16 vCPUs (AMD EPYC).", "PBEsol bands of a film, in VASP (22 atoms): 4,279 s on 16 vCPUs (AMD EPYC).", "PBEsol single point of a bulk crystal, in VASP (2 atoms): 39 s on 16 vCPUs (AMD EPYC).", "RPBE bands of a film, in VASP (22 atoms): 5,672 s on 16 vCPUs (AMD EPYC).", "RPBE single point of a bulk crystal, in VASP (2 atoms): 36 s on 16 vCPUs (AMD EPYC).", "PBEsol bands with spin–orbit coupling of a film, in VASP (22 atoms): 17,033 s on 16 vCPUs (AMD EPYC)."]}